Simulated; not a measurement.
{"fragment": "SiCl3CH3", "formula": "SiCH3Cl3", "face": "hexagonal MoSi₂(10-11)", "about": "Part of a network of reactions for the thermal atomic layer deposition of MoSi2 on itself. The slab was cut from the crystal at rev-vdW-DF2's lattice (a = 4.612, c = 6.600 Å), and is 6.8 Å thick, with its lowest 45% of atoms held and Si outermost. In rev-vdW-DF2 it had the lowest surface energy, by only 0.7%, of 24 endings of 6 low-index faces that aren't polar, each in its smallest cell, at chemical potentials midway between those of the film's equilibria with its two neighbouring solids. In rev-vdW-DF2's tests of this slab with Cl, CO and an adatom, a finer k-mesh than the energies' moved an energy of adsorption by up to 0.02 eV (1.5%), a wider cell (where the site was the same) by 0.02 eV (1.3%), and more held layers by 0.03 eV (2.0%), where the percentages are of those energies' mean size. The solid MoSi2 of a cycle's reactions is the usual form, against which this one's static energy is +0.028 eV an atom in rev-vdW-DF2. The film is taken to be this form of the crystal, though it may grow in another, or be amorphous.", "method": "Plane-wave PAW DFT. rev-vdW-DF2 made the structures and vibrations, from starts that learned potentials proposed, and r²SCAN+rVV10, optB88-vdW and RPBE are single points on those structures. optB88-vdW is close kin to rev-vdW-DF2, so their agreement shows little, and RPBE has no dispersion, so it binds large fragments too weakly. A star marks what is adsorbed. Each fragment is alone in its cell on a clean face, where a film that grows is crowded and rough. Energies are electronic, with no zero-point energy unless they say so. The slab is Mo18Si42, with its lowest 27 atoms held, in a cell of 1.07 nm² by 25 Å, with a dipole correction. Its k-mesh is 2×2 shifted for structures and 3×3 for energies, which are extrapolated from a Gaussian smearing of 0.2 eV. Each energy had a search for lower electronic states. rev-vdW-DF2's also tested for a magnet, and the other methods have spin only where it found one. Free molecules and solids were relaxed in rev-vdW-DF2 too, in cells and meshes of their own, and each method has one cutoff for them and the slab. Atoms count as bonded within 1.22 times the sum of their covalent radii plus 0.1 Å, and hollows of different stacking aren't told apart. Wavenumbers are with the slab held still, so by the reduced mass the stretch of a bond to one of its atoms is too low, by up to about half where that atom is much the lighter.", "search": "The learned potential PET-MAD relaxed 112 starts, which were made by bringing the free molecule down onto the face, so a form that lies behind a barrier isn't among them. It then tried 96 changes to the lowest. Another learned potential relaxed 144 more starts. DFT relaxed 5 of the proposed structures.", "known_errors": ["Against 9 binding energies of H, O and small molecules on Ru, Rh and Ir, derived from measurements, the mean absolute error was 0.33 eV (29% of the mean size) in rev-vdW-DF2, 0.49 (43%) in r²SCAN+rVV10, 0.33 (29%) in optB88-vdW and 0.29 (25%) in RPBE. In rev-vdW-DF2, all of them were too strong. RPBE's error is mostly that of NH₃ and two alkanes, which it binds too weakly or not at all. In rev-vdW-DF2, 7 differences between them of over 0.2 eV (0.61 on average) were 25% off, and 100% had the right sign. So rev-vdW-DF2 missed our pass mark (0.2 eV and 25%, with differences under 50% off and 85% right in sign). Trends between faces are barely tested. No measured case had a halogen, a precursor or a large ligand, or was on Mo or a compound.", "A random 75 early fragments were searched again, about three times as hard and from another seed. In rev-vdW-DF2 that found a state over 0.1 eV lower (3% of a mean formation energy) in 6 of them, by at most 0.8 eV. The larger ones among them had had about 50 to 65 starts on PET-MAD, where later ones have 112."], "adsorption_energy_eV": {"reaction": "SiCl3CH3(g) → SiCl3CH3*", "rev-vdW-DF2": -0.47, "r²SCAN+rVV10": -0.48, "optB88-vdW": -0.58, "RPBE": 0.2, "range": "0.78 eV, 180% of their mean size (0.11 eV without RPBE)", "signs": "differ, but only by RPBE's"}, "formation_energy_eV": {"reaction": "CH4(g) + SiH4(g) + 3 HCl(g) → SiCl3CH3* + 4 H2(g)", "rev-vdW-DF2": -2.85, "r²SCAN+rVV10": -2.97, "optB88-vdW": -3.04, "RPBE": -1.76, "range": "1.28 eV, 48% of their mean size (0.19 eV without RPBE)", "signs": "agree"}, "desorption": {"about": "Whole, by detailed balance with an ideal gas, assuming that every collision sticks with no barrier, on 15 sites a nm². It may react sooner. The adsorbate's atoms vibrate harmonically on a rigid slab, with imaginary modes and those under 50 cm⁻¹ raised to that, which understates the entropy of what is loosely bound.", "°C": [200, 300, 400], "rev-vdW-DF2_zero_point_change_on_adsorbing_eV": 0.01, "free_energy_of_adsorption_at_10_Pa_eV": {"rev-vdW-DF2": [0.74, 0.98, 1.21], "r²SCAN+rVV10": [0.73, 0.97, 1.21], "optB88-vdW": [0.63, 0.87, 1.1]}, "log10_rate_constant_per_s": {"rev-vdW-DF2": [11.7, 12.4, 12.8], "r²SCAN+rVV10": [11.6, 12.3, 12.8], "optB88-vdW": [10.5, 11.4, 12.0], "range": [1.2, 1.0, 0.8]}, "unbound_at_this_structure_or_too_weakly_bound_for_a_rate_in": ["RPBE"]}, "in_rev-vdW-DF2": {"bonded": "no bond to the slab", "bonds_to_the_slab_Å": "none, and the nearest contact is 3.27 Å", "own_bonds_Å": {"C1–H2": 1.1, "C1–H3": 1.1, "C1–H4": 1.1, "C1–Si5": 1.84, "Si5–Cl6": 2.07, "Si5–Cl7": 2.05, "Si5–Cl8": 2.06}, "bader_charge_e": -0.04, "bader_charges_e": {"C1": -0.76, "H2": 0.04, "H3": 0.04, "H4": 0.04, "Si5": 2.82, "Cl6": -0.74, "Cl7": -0.73, "Cl8": -0.75}, "work_function_eV": {"clean": 5.07, "with_it": 4.99}, "largest_move_of_a_slab_atom_Å": 0.01, "wavenumbers_cm-1": "16 17 30 33 40 43 148 152 170 206 210 219 421 530 553 738 791 795 1244 1391 1393 2940 3022 3036", "poses_and_their_eV_above_it_on_the_structures_mesh": [["no bond to the slab", 0.0], ["no bond to the slab", 0.02]], "structure_Å": "C1 0.00 0.00 3.41; H2 0.26 0.97 3.86; H3 -0.91 -0.39 3.89; H4 -0.21 0.15 2.33; Si5 1.39 -1.19 3.62; Cl6 3.12 -0.46 2.75; Cl7 1.79 -1.53 5.60; Cl8 0.96 -3.00 2.73"}, "run_times": ["a search for a fragment's poses with the learned potential PET-MAD (68 atoms): 460 s on 16 vCPUs (AMD EPYC).", "relaxations with a learned potential, and not DFT (68 atoms): 23 s on one shared H100.", "rev-vdW-DF2 relaxation of a slab, 6 runs (60 to 68 atoms): 35 to 516 s each on 16 vCPUs (AMD EPYC, Intel Xeon).", "rev-vdW-DF2 single point on a slab, with a search for lower electronic states, 3 runs (60 to 68 atoms): 21 to 718 s each on 16 vCPUs (AMD EPYC, Intel Xeon).", "r²SCAN+rVV10 single point on a slab, with a search for lower electronic states, 2 runs (60 to 68 atoms): 94 to 117 s each on 16 vCPUs (Intel Xeon).", "optB88-vdW single point on a slab, with a search for lower electronic states, 2 runs (60 to 68 atoms): 38 to 54 s each on 16 vCPUs (Intel Xeon).", "RPBE single point on a slab, with a search for lower electronic states, 2 runs (60 to 68 atoms): 29 to 33 s each on 16 vCPUs (AMD EPYC, Intel Xeon).", "rev-vdW-DF2 force constants of an adsorbate by finite differences in the DFT code, 2 runs (68 atoms): 207 to 2,125 s each on 16 vCPUs (AMD EPYC, Intel Xeon)."]}